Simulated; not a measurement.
{"formula": "NaDyNiWO6", "space_group": "P2_1", "property": "orbital make-up of the electronic states", "method": {"name": "r²SCAN+U (U = 2.4 eV on Ni and 3 eV on W), with Löwdin's projections of the states", "program": "our DFT code", "known_error": "In our tests on eleven compounds of Cr to Ni, VASP's U, which acts on other orbitals than our DFT code's, gave the d states 1 to 9 points more of the valence edge, in one made the lowest empty state another band's, and moved the d states' centre up by up to 0.4 eV and the anion's p down by up to 0.6 in the five where those were compared, while another choice of orbitals often changes a share by 10 to 60% of itself."}, "notes": ["Our DFT code projects the states on free atoms' orbitals, made orthogonal by Löwdin's method, and our own script averages over energy, so counts and shares are approximate.", "A shell's centre is the mean energy of the middle 80% of its filled states, over all its element's atoms, and its marks are the means around their 10% and 90% points. Its count includes its share of the bonds, so a formally empty shell has one too.", "What a shell has below the lowest energy that is counted, as in the 2s bands of N, O and F, is left out, so its count can be short.", "Energies are from the valence-band top, and states are counted down to −12 eV. A shell may have gaps between its marks, so its centre is a mean and needn't be a level. Weight in a distant band can pull a mark far out, and the centre too.", "The U lowers the filled states of the shell that it acts on and raises the empty ones, so these figures depend on its size.", "The shares of the highest filled and the lowest empty state are means over any states that are degenerate with them. Those within 0.3 eV can differ, since a flatter band nearby can outweigh that state.", "The rest of the states lies in shells that aren't named, such as most elements' outer s, or in no orbital, as between the atoms. Most metals' empty p shells aren't projected on, so their neighbours' counts and shares take in part of that weight.", "The d shell of Dy is wide enough to take in part of the neighbours' states, so its weight in the filled states can be too high.", "These states are calculated without spin–orbit coupling, which would split W 5d.", "The remaining notes are on the crystal's structure and ground state.", "Dy is calculated as trivalent, with its 4f electrons held in the core, so their moment and levels are left out. Its PAW file is pslibrary's, regenerated with an added f projector that was set by agreement with VASP.", "In our tests on oxides of divalent Mn or Ni, the gap in r²SCAN with a U was mostly too narrow, by up to 1.8 eV.", "With spin–orbit coupling a gap in r²SCAN+U is usually too narrow, so it needn't be nearer the real one than the gap without.", "The ground state's values with spin–orbit coupling are our DFT code's without it, plus the changes that VASP finds in r²SCAN+U, since our DFT code can't add it with our PAW files that hold 4f electrons in the core.", "r²SCAN+U can choose the wrong magnetic order, or give one to a crystal that really has none."], "caution": "The crystal's structure or ground state is in some doubt; see the notes after the results.", "values": {"filled_shells": {"Dy 5d": {"electrons_per_atom": 1.2, "centre_eV": -3.04, "lower_mark_eV": -5.3, "upper_mark_eV": -1.0}, "Ni 3d": {"electrons_per_atom": 8.2, "centre_eV": -2.4, "lower_mark_eV": -5.0, "upper_mark_eV": -0.5}, "W 5d": {"electrons_per_atom": 3.0, "centre_eV": -4.49, "lower_mark_eV": -5.6, "upper_mark_eV": -2.5}, "O 2p": {"electrons_per_atom": 5.0, "centre_eV": -2.55, "lower_mark_eV": -5.1, "upper_mark_eV": -0.6}}, "shares_within_0.3_eV_of_the_valence_band_top_percent": {"O 2p": 73, "Ni 3d": 22, "W 5d": 1, "Dy 5d": 1, "the rest": 3}, "shares_within_0.3_eV_of_the_conduction_band_bottom_percent": {"W 5d": 50, "Ni 3d": 24, "O 2p": 19, "Dy 5d": 2, "the rest": 6}, "shares_of_the_highest_filled_state_percent": {"O 2p": 70, "Ni 3d": 25, "Dy 5d": 1, "W 5d": 1, "the rest": 3}, "shares_of_the_lowest_empty_state_percent": {"W 5d": 48, "Ni 3d": 28, "O 2p": 16, "Dy 5d": 2, "the rest": 5}}, "structure": {"cell": {"a": 5.314, "b": 5.496, "c": 7.741, "beta": 90.12}, "sites": [["Na", "2a", 0.2459, 0, 0.0015], ["Dy", "2a", 0.2653, 0.1027, 0.5007], ["Ni", "2a", 0.25, 0.5434, 0.7502], ["W", "2a", 0.2395, 0.5385, 0.2342], ["O", "2a", 0.0544, 0.2189, 0.7792], ["O", "2a", 0.0746, 0.2384, 0.2166], ["O", "2a", 0.1454, 0.5049, 0.4953], ["O", "2a", 0.3293, 0.568, 0.0092], ["O", "2a", 0.4401, 0.8175, 0.3139], ["O", "2a", 0.466, 0.8428, 0.687]], "relaxed_in": "r²SCAN+U (U = 2.4 eV on Ni and 3 eV on W)", "starting_structure": "a calculated one from the Open Quantum Materials Database"}, "ground_state": {"method": "r²SCAN+U", "program": "our DFT code", "energy_above_hull_meV_per_atom": 2, "magnetic_order_without_4f_moments": "antiferromagnetic"}, "notes_on_the_results": {"notes": ["The remaining notes are on the crystal's structure and ground state.", "The ground state's band edges weren't searched for again with spin–orbit coupling, so its gap with that may be too wide."]}, "run_times": {"this_property": ["Our DFT code, r²SCAN+U single point with density of states (40 atoms, 45 k-points, 490-point k-mesh for the density of states, spin-polarised): 9.4 min on 16 vCPUs (AMD EPYC)."]}}